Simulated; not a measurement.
{"formula": "AgTaWO6", "space_group": "P-31c", "property": "Bader charges", "method": {"name": "r²SCAN, with Bader's analysis of the density", "program": "our DFT code", "known_error": "In our tests on over 100 crystals, our DFT code's and VASP's mean charges of an element differed by 0.01 e in the median, and by about 0.3 e at most, in perchlorates, where our DFT code's match a calculation with all the electrons."}, "notes": ["A Bader charge is not an oxidation state: in a salt it's usually smaller, and in an alloy it also counts how the atoms share the space.", "Our own script averages the atoms' charges, and gives any maximum of the density on a bond between two like atoms of a non-metal or metalloid to those atoms.", "The values leave out spin–orbit coupling.", "The remaining notes are on the crystal's structure and ground state.", "r²SCAN puts Cu's and Ag's filled d levels too high, so such a compound's gap is typically 0.8 to 1.5 eV too narrow, and can close."], "structure": {"cell": {"a": 5.239, "c": 10.028}, "sites": [["Ag", "2b", 0, 0, 0], ["Ta", "2c", "1/3", "2/3", 0.25], ["W", "2d", "2/3", "1/3", 0.25], ["O", "12i", 0.0089, 0.3867, 0.6428]], "relaxed_in": "r²SCAN", "starting_structure": "a calculated one from the Alexandria database"}, "values": {"mean_charges_e": {"Ag": 0.83, "Ta": 3.0, "W": 3.11, "O": -1.16}, "mean_basin_volumes_Å3": {"Ag": 18.3, "Ta": 9.2, "W": 8.7, "O": 13.8}}, "ground_state": {"method": "r²SCAN", "program": "our DFT code", "energy_above_hull_meV_per_atom": 73, "magnetic_order": "none"}, "run_times": {"this_property": ["Our DFT code, r²SCAN single point with Bader charges (18 atoms, 196 k-points): 24 s on 4 vCPUs (AMD EPYC)."]}}